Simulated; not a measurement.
{"series": "Al in place of Ti at the grain boundaries of TiN (rock salt)", "what_changes": "the boundary", "about": "These values are gathered from the members' own records, and the series may have further members that aren't given here. A pair of members is compared in the methods that have both. The methods disagree on it if two put it in opposite orders, each by more than any stated margin, and it's otherwise too close to tell if one is within that margin. Signs are counted likewise. A percentage is null where the mean size is within the margin. Agreement between methods doesn't show that they're right.", "quantities": [{"quantity": "segregation energy, in eV: the guest's lowest form at the boundary less its lowest in the bulk, so negative where it's bound", "methods_and_checks": ["r²SCAN relaxations, from a learned potential's search, with the other methods as single points on those structures, scaled to their own lattices. They're at 0 K, with one guest in a small periodic cell. A guest is kept to its named sort of site, in the bulk too, though it may prefer another. In our tests on 6 cases in conducting compounds, twice the area moved the lowest segregation energy by 0.03 eV on average (3% of the mean size, and at most 0.05 eV), and the change in the work of separation by 0.02 eV on average (2% of the mean size, and at most 0.03 eV). Harder searches on other potentials found a form over 0.05 eV lower, in the bulk or at the boundary, in 1 of 20 random cases, and on the faces in 1 of 20. The wider cells were of NiAl, RuAl and TiN, the searches were in those, ZrN and TaN, and neither had a silicide or an antisite. Too few measurements could be compared to pass or fail our segregation energies in conducting compounds. Against the only one, a loosely measured free energy in NiAl, r²SCAN bound the guest too strongly, by 438% of the measured size."], "members": [{"member": "Σ5 (210)[001] symmetric tilt boundary", "r²SCAN": -0.04, "PBEsol": -0.01, "RPBE": -0.02}, {"member": "Σ5 (310)[001] symmetric tilt boundary", "r²SCAN": -0.04, "PBEsol": -0.06, "RPBE": -0.05}, {"member": "Σ3 (112)[1-10] symmetric tilt boundary", "r²SCAN": -0.08, "PBEsol": -0.12, "RPBE": -0.09}], "agreement": {"margin": 0.05, "all methods": {"on_each_member's_sign": {"agree": 1, "disagree": 0, "too_close_to_tell": 2}, "on_each_pair's_order": {"agree": 0, "disagree": 0, "too_close_to_tell": 3}}, "PBEsol against r²SCAN": {"on_each_member's_sign": {"agree": 1, "disagree": 0, "too_close_to_tell": 2}, "on_each_pair's_order": {"agree": 0, "disagree": 0, "too_close_to_tell": 3}, "mean_difference": -0.01, "mean_absolute_difference_as_percent_of_the_mean_size": 56.2, "mean_absolute_difference_in_changes_between_members_as_percent_of_their_mean_size": null}, "RPBE against r²SCAN": {"on_each_member's_sign": {"agree": 1, "disagree": 0, "too_close_to_tell": 2}, "on_each_pair's_order": {"agree": 0, "disagree": 0, "too_close_to_tell": 3}, "mean_difference": 0.0, "mean_absolute_difference_as_percent_of_the_mean_size": 25.0, "mean_absolute_difference_in_changes_between_members_as_percent_of_their_mean_size": null}}}, {"quantity": "change in the ideal work of separation, in eV for each guest, when the boundary is parted into two free faces, with the guest in its lowest form on or just under either face", "methods_and_checks": ["r²SCAN relaxations, from a learned potential's search, with the other methods as single points on those structures, scaled to their own lattices. They're at 0 K, with one guest in a small periodic cell. A guest is kept to its named sort of site, in the bulk too, though it may prefer another. In our tests on 6 cases in conducting compounds, twice the area moved the lowest segregation energy by 0.03 eV on average (3% of the mean size, and at most 0.05 eV), and the change in the work of separation by 0.02 eV on average (2% of the mean size, and at most 0.03 eV). Harder searches on other potentials found a form over 0.05 eV lower, in the bulk or at the boundary, in 1 of 20 random cases, and on the faces in 1 of 20. The wider cells were of NiAl, RuAl and TiN, the searches were in those, ZrN and TaN, and neither had a silicide or an antisite. Too few measurements could be compared to pass or fail our changes to cohesion in conducting compounds. r²SCAN had the right sign for 0 of 2 guests that mechanical tests find to strengthen NiAl's boundaries, or for 2 of 2 with the guest left where the cut finds it. No other compound was checked."], "members": [{"member": "Σ5 (210)[001] symmetric tilt boundary", "r²SCAN": 0.03, "PBEsol": 0.01, "RPBE": 0.09}, {"member": "Σ5 (310)[001] symmetric tilt boundary", "r²SCAN": -0.02, "PBEsol": 0.03, "RPBE": 0.06}, {"member": "Σ3 (112)[1-10] symmetric tilt boundary", "r²SCAN": -0.13, "PBEsol": -0.13, "RPBE": -0.12}], "agreement": {"margin": 0.05, "all methods": {"on_each_member's_sign": {"agree": 1, "disagree": 0, "too_close_to_tell": 2}, "on_each_pair's_order": {"agree": 2, "disagree": 0, "too_close_to_tell": 1}}, "PBEsol against r²SCAN": {"on_each_member's_sign": {"agree": 1, "disagree": 0, "too_close_to_tell": 2}, "on_each_pair's_order": {"agree": 2, "disagree": 0, "too_close_to_tell": 1}, "mean_difference": 0.01, "mean_absolute_difference_as_percent_of_the_mean_size": 38.9, "mean_absolute_difference_in_changes_between_members_as_percent_of_their_mean_size": 43.8}, "RPBE against r²SCAN": {"on_each_member's_sign": {"agree": 1, "disagree": 0, "too_close_to_tell": 2}, "on_each_pair's_order": {"agree": 2, "disagree": 0, "too_close_to_tell": 1}, "mean_difference": 0.05, "mean_absolute_difference_as_percent_of_the_mean_size": 83.3, "mean_absolute_difference_in_changes_between_members_as_percent_of_their_mean_size": 43.7}}}]}